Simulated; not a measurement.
{"material": "amorphous Ta₀.₈Zr₀.₂O₂.₄ on Ga₂AsP", "family": "amorphous insulators on silicon, germanium and other cubic channels", "design": {"channel": "Ga2AsP", "host": "Ta", "guest": "Zr", "share": 0.2, "nitrogen": 0}, "what": "band alignment of amorphous Ta₀.₈Zr₀.₂O₂.₄ and Ga₂AsP(001), as the mean of 10 stacks", "method": "A stack is periodic, with two abrupt interfaces on Ga₂AsP(001), and has no native oxide, interlayer, hydrogen or fixed charge. Both of the channel's faces end in Ga. The insulator has just enough extra anions to take the electrons of the faces' cut bonds. The channel is an unstrained, ordered cell of eight atoms, and not a random alloy. The insulator was melted and quenched between the faces by the learned potential PET-MAD, with every mass set to 25 u, under restraints that keep the channel whole, its back bonds free of anions, the anions apart and the film unpolarised. Then r²SCAN relaxed it for up to about eight steps at one k-point, with the channel's inner planes held, and lined up the two sides by the potentials at their atoms. The insulator's edges are medians over 6 cells of the glass alone, which PET-MAD quenched and r²SCAN relaxed. They are from PBE0 with 1/ε∞ of exact exchange, in one snapshot of PET-MAD's zero-point and 300 K vibrations. The channel's edges are HSE06's at r²SCAN's lattice, with the valence edge raised as spin–orbit coupling raises r²SCAN's. The code is our DFT code, but for the channel's lattice and spin–orbit shift and the glass's ε∞, which are VASP's. The optical permittivity is from r²SCAN in VASP.", "check_against_measurements": {"summary": "This method failed its check, against internal photoemission from one group on 12 channels and photoemission from seven groups on silicon. Between channels, a change in the insulator's conduction edge over the channel's valence edge was 0.68 eV off (root mean square), where 0.5 was allowed and predicting no change gives 0.70. A change of insulator was 0.69 eV off for electrons, against 0.64, and 0.87 for holes, against 0.92. Without silica, both were about twice as far off as predicting no change. Against internal photoemission, the conduction edges of insulators other than silica lay 0.5 eV too low on silicon, on average, and 0.5 eV too high on germanium. Barriers for holes were 0.7 eV too high on average, and Al₂O₃'s and HfO₂'s on silicon 0.9 to 2.3 eV too high. Nine of the alloy channels weren't compared, SiGe among them. The channel's gap, which the barrier for electrons subtracts, is unchecked, as are the density, the permittivity and the bonds.", "properties": {}}, "caveats": ["The potential feels no long-range field, and it sets where the ions near the interface end up, and so the interface's dipole. Melting eight pairs again in r²SCAN moved their mean barriers by up to 0.7 eV, and the standard errors leave that out.", "A stack has a gap if r²SCAN gives it over 0.3 eV at its one k-point. The others are averaged in, and the mean is unsound if they are the majority.", "By our own rule, a cell is partly crystallised if its cations' strongest Bragg peak is over half a perfect crystal's. Glassy ones have 0.15 to 0.4 of it, and some lie between.", "The hybrid's gaps of these glasses can miss those of real films by about 2 eV either way. Silica's is 9.9 eV against a measured 8.9 (Afanas'ev and Stesmans, 2000)."], "percent_of_stacks_with_a_gap": 100.0, "channel_gap_ev": 1.815, "values": {"electron_barrier_ev": 0.809, "hole_barrier_ev": 2.939, "insulator_gap_ev": 5.563, "density_g_cm3": 6.543, "optical_permittivity": 3.998}, "standard_errors_of_sampling": {"electron_barrier_ev": 0.086, "hole_barrier_ev": 0.09, "insulator_gap_ev": 0.087, "density_g_cm3": 0.109, "optical_permittivity": 0.057}, "standard_deviation_between_stacks_ev": 0.215, "with_the_glass_edges_from": {"r2scan": {"electron_barrier_ev": 0.218, "hole_barrier_ev": 2.019}, "hse06": {"electron_barrier_ev": 0.599, "hole_barrier_ev": 2.698}, "dielectric_dependent_pbe0_at_rest": {"electron_barrier_ev": 0.978, "hole_barrier_ev": 3.088}}, "partly_crystallised_but_counted_with_the_rest": {"stacks": "0 of 10", "cells_of_the_glass": "0 of 6"}, "definitions": "The barrier for holes is the channel's valence edge less the insulator's, and that for electrons is the insulator's conduction edge less the channel's. By our own rule, the glass's valence edge passes over one filled level for every 20 anions, which in oxides usually puts it 0.2 to 0.7 eV under the highest, and with nitrogen can put it further. Its conduction edge passes over up to as many empty levels that are spread over fewer than ten atoms.", "run_times": ["r²SCAN and HSE06 on the channel's crystal in our DFT code (8 atoms): 49 s on 16 vCPUs (AMD EPYC).", "melt, quench and vibrations of the glass with PET-MAD, 6 runs (102 atoms): 1,715 to 2,335 s each on 4 vCPUs (AMD EPYC).", "r²SCAN relaxation of the glass in our DFT code, 6 runs (102 atoms): 155 to 706 s each on 16 vCPUs (AMD EPYC, Intel Xeon).", "levels of the glass in our DFT code, once with HSE06 and twice with dielectric-dependent PBE0, 6 runs (102 atoms): 249 to 494 s each on 16 vCPUs (AMD EPYC, Intel Xeon).", "melt and quench of the insulator on the channel with PET-MAD, 10 runs (219 atoms): 497 to 1,526 s each on 16 vCPUs (AMD EPYC, Intel Xeon).", "r²SCAN relaxation of the stack in our DFT code, 10 runs (219 atoms): 157 to 422 s each on 16 vCPUs (AMD EPYC, Intel Xeon)."]}